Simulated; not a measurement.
{"formula": "CrAg3Au12", "space_group": "P4/mmm", "property": "Bader charges", "method": {"name": "r²SCAN, with Bader's analysis of the density", "program": "our DFT code", "known_error": "In our tests on over 100 crystals, our DFT code's and VASP's mean charges of an element differed by 0.01 e in the median, and by about 0.3 e at most, in perchlorates, where our DFT code's match a calculation with all the electrons."}, "notes": ["Sites are numbered by element in the order of the structure's list, and are given only where an element's atoms differ by 0.05 e or more.", "A Bader charge is not an oxidation state: in a salt it's usually smaller, and in an alloy it also counts how the atoms share the space.", "Our own script averages the atoms' charges, and gives any maximum of the density on a bond between two like atoms of a non-metal or metalloid to those atoms.", "Electrons between the atoms, as in an electride, count as an atom's unless the density has a maximum there.", "The values leave out spin–orbit coupling.", "The remaining notes are on the crystal's structure and ground state.", "r²SCAN puts the magnetic metals Cr, Fe and Co too low in energy beside many of their compounds, so one that has been made can seem unstable, most of all where that element is among its competing phases.", "r²SCAN can give a metal moments that are too large, or that the real one lacks, and can choose the wrong order."], "caution": "The crystal's structure or ground state is in some doubt; see the notes after the results.", "values": {"mean_charges_e": {"Cr": 1.02, "Ag": 0.29, "Au": -0.16}, "charges_of_unlike_sites_e": {"Au1": -0.3, "Au2": -0.1, "Au3": -0.11, "Au4": -0.22, "Au5": -0.1}, "mean_basin_volumes_Å3": {"Cr": 11.3, "Ag": 15.2, "Au": 18.4}}, "structure": {"cell": {"a": 4.11, "c": 16.427}, "sites": [["Cr", "1a", 0, 0, 0], ["Ag", "1b", 0, 0, 0.5], ["Ag", "2g", 0, 0, 0.249], ["Au", "1c", 0.5, 0.5, 0], ["Au", "1d", 0.5, 0.5, 0.5], ["Au", "2h", 0.5, 0.5, 0.2485], ["Au", "4i", 0, 0.5, 0.1222], ["Au", "4i", 0, 0.5, 0.3743]], "relaxed_in": "r²SCAN", "starting_structure": "a calculated one from the Alexandria database"}, "ground_state": {"method": "r²SCAN", "program": "our DFT code", "energy_above_hull_meV_per_atom": 7, "magnetic_order": "ferromagnetic", "kind_of_order_is_decided_in_this_method": false}, "notes_on_the_results": {"notes": ["The remaining notes are on the crystal's structure and ground state.", "The magnetic order is undecided, since the lowest states are too close to rank with confidence."]}, "run_times": {"this_property": ["Our DFT code, r²SCAN single point with Bader charges (16 atoms, 784 k-points, spin-polarised): 1.7 min on 16 vCPUs (Intel Xeon)."]}}